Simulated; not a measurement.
{"formula": "MgZrHg2", "space_group": "P4/mmm", "property": "electric field gradients and quadrupole couplings", "method": {"name": "r²SCAN", "program": "dft", "known_error": "These runs use's own PAW data, which differ from the ground state's."}, "notes": ["The gradients are for atoms at rest. Vzz is the tensor's principal value of largest size. A coupling is the size of eQVzz/h, for the isotope's tabulated quadrupole moment Q (Stone, IAEA, INDC(NDS)-0833, 2021).", "Spin–orbit coupling is left out, which can move the gradients at and beside Hg. In our tests it moved some heavy elements' by next to nothing, and Bi's in Bi₂Se₃ by over half.", "We haven't compared a gradient at Hg with measurement, so the known error doesn't cover it."], "caution": "Some of these results are doubtful; see the notes after them.", "values": {"sites": {"Mg": {"Vzz_1e21_V_per_m2": -0.02}, "Zr": {"Vzz_1e21_V_per_m2": 5.27, "asymmetry": 0.0, "isotope": "91Zr", "quadrupole_coupling_size_MHz": 22.4, "highest_NQR_line_MHz": 6.72}, "Hg": {"Vzz_1e21_V_per_m2": -6.37, "asymmetry": 0.0, "Vzz_axis": "along c", "isotope": "201Hg", "quadrupole_coupling_size_MHz": 59.6, "highest_NQR_line_MHz": 29.8}}}, "structure": {"cell": {"a": 3.278, "c": 7.68}, "sites": [["Mg", "1a", 0, 0, 0], ["Zr", "1b", 0, 0, 0.5], ["Hg", "2h", 0.5, 0.5, 0.2401]], "relaxed_in": "r²SCAN", "starting_structure": "a calculated one from the Alexandria database"}, "ground_state": {"method": "r²SCAN", "program": "dft", "energy_above_hull_meV_per_atom": 0, "magnetic_order": "none"}, "notes_on_the_results": {"notes": ["At Mg and Zr, a coarser mesh of k-points may change the gradient by up to a quarter, or by 0.04 × 10²¹ V/m² where it is small.", "At Mg the asymmetry comes out as 0.00, and 25Mg's coupling and highest NQR line as 0.093 and 0.028 MHz. Only Vzz is given as a value, and it shows only that the gradient is near zero, since in a metal so small a one may be mostly the k-mesh's noise."]}, "run_times": {"this_property": ["r²SCAN single point with electric field gradients (4 atoms, 11,560 k-points): 2.5 min on 4 vCPUs (Intel Xeon).", "r²SCAN single point with electric field gradients on a coarser k-mesh as a check (4 atoms, 4,732 k-points): 57 s on 4 vCPUs (Intel Xeon).", "Together these used 14 vCPU-minutes."]}}